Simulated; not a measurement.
{"formula": "K2NdP5O15", "space_group": "Cc", "property": "effective masses", "method": {"name": "r²SCAN without spin–orbit coupling or phonons, as the bare bands' conductivity masses, averaged over each edge's carriers at 300 K", "program": "Our DFT code and BoltzTraP2 26.3.1"}, "notes": ["A carrier's mass is the harmonic mean over directions.", "The distance to the next band is the least at one k-point, among the states within 0.1 eV of the edge.", "A density-of-states mass gives the effective density of states at 300 K, and can lie under the conductivity mass where a band isn't parabolic.", "Real 4f levels, which are left out, can lie within the gap, and then take the place of a band edge.", "Values are capped at 50 mₑ. A heavier mass is only rough, and the interpolation's noise can make it far too light.", "Coordinates of k are in the reciprocal axes of the conventional cell.", "The remaining notes are on the crystal's structure and ground state.", "Nd is calculated as trivalent, with its 4f electrons held in the core, so their moment and levels are left out. Its PAW file is pslibrary's, regenerated with an added f projector that was set by agreement with VASP.", "The gap in r²SCAN is usually too narrow, but the 4f levels that are left out, above all Pr's and Tb's, can really lie inside a wide gap, and make the real one narrower still."], "caution": "Some of these results are doubtful; see the notes after them.", "values": {"electron_mass_mₑ": 0.55, "electron_masses_by_direction_mₑ": {"at 10° from the normal to the bc plane": 0.53, "across that direction": 0.56}, "electron_density_of_states_mass_mₑ": 0.54, "effective_density_of_conduction_states_at_300_K_per_cm3": 1e+19, "conduction_bottom_at": "Γ", "distance_to_the_next_conduction_band_eV": 0.46, "hole_mass_mₑ": 41, "hole_masses_by_direction_mₑ": {"along b": 30, "at 2° from a": 41, "at 2° from the normal to the ab plane": "over 50"}, "hole_density_of_states_mass_mₑ": 16, "effective_density_of_valence_states_at_300_K_per_cm3": 1.6e+21, "valence_top_at": "zone-boundary point k = (0, 1, 0)", "distance_to_the_next_valence_band_eV": 0.0}, "structure": {"cell": {"a": 8.426, "b": 11.569, "c": 13.31, "beta": 90.7}, "sites": [["K", "4a", 0, 0.1167, 0], ["K", "4a", 0.1748, 0.1946, 0.3039], ["Nd", "4a", 0.1808, 0.4062, 0.8073], ["P", "4a", 0.0149, 0.1056, 0.7319], ["P", "4a", 0.1051, 0.391, 0.5283], ["P", "4a", 0.3604, 0.1269, 0.7154], ["P", "4a", 0.3673, 0.0764, 0.4989], ["P", "4a", 0.3738, 0.3035, 0.0487], ["O", "4a", 0.0168, 0.2276, 0.7676], ["O", "4a", 0.0333, 0.2645, 0.5205], ["O", "4a", 0.1801, 0.4154, 0.4295], ["O", "4a", 0.1942, 0.0584, 0.7239], ["O", "4a", 0.2052, 0.401, 0.6212], ["O", "4a", 0.2042, 0.0495, 0.465], ["O", "4a", 0.2585, 0.2329, 0.1048], ["O", "4a", 0.3239, 0.3648, 0.9557], ["O", "4a", 0.3567, 0.2398, 0.769], ["O", "4a", 0.3679, 0.1571, 0.5982], ["O", "4a", 0.4283, 0.484, 0.2902], ["O", "4a", 0.4467, 0.0372, 0.0424], ["O", "4a", 0.4516, 0.4031, 0.1192], ["O", "4a", 0.474, 0.1368, 0.4271], ["O", "4a", 0.4855, 0.0427, 0.745]], "relaxed_in": "r²SCAN", "starting_structure": "a calculated one from the Materials Project"}, "ground_state": {"method": "r²SCAN", "program": "our DFT code", "energy_above_hull_meV_per_atom": 5, "magnetic_order_without_4f_moments": "none"}, "notes_on_the_results": {"notes": ["Holes, whose edge lies at the zone-boundary point k = (0, 1, 0): 29.6 mₑ along b, 41.2 at 2° from a and 67 at 2° from the normal to the ab plane, with a harmonic mean of 41.1. Their density-of-states mass, with all bands and valleys, is 15.6 mₑ. At the edge's own wavevector, the next band lies 0.03 eV lower. Among the states within 0.1 eV of the edge, that vertical distance falls to zero.", "The interpolation failed our checks on a uniform k-mesh of 96 points, so these masses are from one of 256, with any finer points near the band edges."], "on_the_method": {"known_error": "We have no test on bands as narrow as its holes', whose masses depend strongly on the functional, and whose real carriers often hop as small polarons."}}, "run_times": {"this_property": ["Our DFT code, r²SCAN single point with band energies, 12 runs (46 atoms, 18 k-points): from 29 s (bands at 21 k-points) to 4.3 min (bands at 320 k-points) on 16 vCPUs (AMD EPYC), summing to 28 min.", "BoltzTraP2, band interpolation and Boltzmann transport (46 atoms, 10 bands, 276 irreducible k-points): 15 s on 4 vCPUs (Intel Xeon).", "BoltzTraP2, band interpolation and Boltzmann transport (46 atoms, 10 bands, 862 irreducible k-points): 44 s on 32 vCPUs (AMD EPYC).", "Together these used 8.0 vCPU-hours."]}}